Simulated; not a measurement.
{"formula": "ZrPd9Bi2", "space_group": "P4/mmm", "property": "Bader charges", "method": {"name": "r²SCAN, with Bader's analysis of the density", "program": "our DFT code", "known_error": "In our tests on over 100 crystals, our DFT code's and VASP's mean charges of an element differed by 0.01 e in the median, and by about 0.3 e at most, in perchlorates, where our DFT code's match a calculation with all the electrons."}, "notes": ["Sites are numbered by element in the order of the structure's list, and are given only where an element's atoms differ by 0.05 e or more.", "A Bader charge is not an oxidation state: in a salt it's usually smaller, and in an alloy it also counts how the atoms share the space.", "Our own script averages the atoms' charges, and gives any maximum of the density on a bond between two like atoms of a non-metal or metalloid to those atoms.", "Electrons between the atoms, as in an electride, count as an atom's unless the density has a maximum there.", "The values leave out spin–orbit coupling."], "structure": {"cell": {"a": 4.061, "c": 12.254}, "sites": [["Zr", "1a", 0, 0, 0], ["Pd", "1c", 0.5, 0.5, 0], ["Pd", "2e", 0, 0.5, 0.5], ["Pd", "2h", 0.5, 0.5, 0.3293], ["Pd", "4i", 0, 0.5, 0.1573], ["Bi", "2g", 0, 0, 0.3323]], "relaxed_in": "r²SCAN", "starting_structure": "a calculated one from the Alexandria database"}, "values": {"mean_charges_e": {"Zr": 1.83, "Pd": -0.34, "Bi": 0.61}, "charges_of_unlike_sites_e": {"Pd1": -0.5, "Pd2": -0.22, "Pd3": -0.24, "Pd4": -0.41}, "mean_basin_volumes_Å3": {"Zr": 12.4, "Pd": 16.8, "Bi": 19.1}}, "ground_state": {"method": "r²SCAN", "program": "our DFT code", "energy_above_hull_meV_per_atom": 22, "magnetic_order": "none"}, "run_times": {"this_property": ["Our DFT code, r²SCAN single point with Bader charges (12 atoms, 432 k-points): 33 s on 4 vCPUs (AMD EPYC)."]}}